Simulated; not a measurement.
{"formula": "NaCe5Te8", "space_group": "I-4", "property": "magnetic ground state among collinear orders", "method": {"name": "r²SCAN+rVV10", "program": "dft", "known_error": "On compounds of Ce, Yb and the actinides in our tests, it told rightly whether a magnet has a net moment or is an antiferromagnet in 29 of 41, and gave moments to 30 of 43 that have no magnetic order. Its competing phases and elements may have used any of our builds. Put on one zero, their energies agreed within 0.13 meV per atom in nine of ten, but about one magnetic run in fifty ended in another state."}, "notes": ["The moments are spins alone, and a site's is that within a sphere whose radius is about 0.4 of its atom's shortest bond.", "A label such as Ce1 counts that element's sites, in the structure's order.", "The values with spin–orbit coupling rest on a further run, with no atom moved and the spins started along c. All the others leave it out. A small change in Ce's spin doesn't show that the coupling matters little.", "r²SCAN leaves the 4f electron of trivalent Ce at the Fermi level, which can make an insulator a metal. A partly filled 4f shell has several states in r²SCAN, and a calculation can end in one that is up to 0.1 eV per atom above the lowest.", "The moment on Ce is the spin alone, without the orbital moment, which opposes the spin and is usually larger."], "caution": "Some of these results are doubtful; see the notes after them.", "structure": {"cell": {"a": 9.565, "c": 9.639}, "sites": [["Na", "2a", 0, 0, 0], ["Ce", "2c", 0, 0.5, 0.25], ["Ce", "8g", 0.1265, 0.2531, 0.6292], ["Te", "8g", 0.0742, 0.3235, 0.9524], ["Te", "8g", 0.0752, 0.1789, 0.3095]], "relaxed_in": "r²SCAN+rVV10", "starting_structure": "a calculated one, made by putting other elements into a structure from the Materials Project or the Crystallography Open Database and relaxing it with the learned potential PET-OMat"}, "values": {"magnetic_order": "ferrimagnetic", "kind_of_order_is_decided_in_this_method": false, "net_moment_μB_per_formula_unit": 1.0, "magnetisation_T": 0.026, "site_moments_μB": {"Ce1": -1.04, "Ce2": [1.04, -1.04]}, "with_spin_orbit": {"sizes_of_spin_moments_μB": {"Ce": 1.03}, "net_spin_moment_μB_per_formula_unit": 0.99}, "without_it_on_the_same_k_points": {"sizes_of_spin_moments_μB": {"Ce": 1.04}, "net_spin_moment_μB_per_formula_unit": 1.0}, "list_of_orders": [{"order": "spins opposed in all of the Ce2–Ce2 pairs at 4.42 Å, none of the Ce1–Ce2 pairs at 4.47 Å, none of the Ce2–Ce2 pairs at 6.53 Å, half of the Ce1–Ce2 pairs at 6.55 Å and half of the Ce2–Ce2 pairs at 6.55 Å", "energy_meV_per_magnetic_atom": -73}, {"order": "spins opposed in all of the Ce2–Ce2 pairs at 4.42 Å, half of the Ce1–Ce2 pairs at 4.47 Å, half of the Ce2–Ce2 pairs at 6.53 Å, all of the Ce1–Ce2 pairs at 6.55 Å and half of the Ce2–Ce2 pairs at 6.55 Å", "energy_meV_per_magnetic_atom": -72}, {"order": "the ground state's order (spins opposed in half of the Ce2–Ce2 pairs at 4.42 Å, 3/4 of the Ce1–Ce2 pairs at 4.47 Å, half of the Ce2–Ce2 pairs at 6.53 Å, 3/4 of the Ce1–Ce2 pairs at 6.55 Å and half of the Ce2–Ce2 pairs at 6.55 Å)", "energy_meV_per_magnetic_atom": -72}, {"order": "parallel spins", "energy_meV_per_magnetic_atom": 0}]}, "ground_state": {"method": "r²SCAN+rVV10", "program": "dft", "energy_above_hull_meV_per_atom": 0}, "notes_on_the_results": {"notes": ["By their coarse meshes of k-points, the list's energies can be several meV off.", "The magnetic order is undecided, since the lowest states are too close to rank with confidence. One of them has a net moment of 3.0 μB per formula unit, and the values are for another. Spins are opposed in half of the Ce2–Ce2 pairs at 4.42 Å and in 3/4 of the Ce1–Ce2 pairs at 4.47 Å. The pairs that Te bridges at over 140° are Ce–Te–Ce at 6.54 Å (160 to 163°), 7/12 opposed; and Ce–Te–Ce at 6.57 Å (163°), 3/4 opposed.", "This is the lowest state found from 13 collinear starts. The list's distances and energies, per Ce, are from rougher runs with fewer k-points, on the structure relaxed from parallel spins. With the full k-points, and relaxed only where that promised a gain, this state lies 52 meV per Ce below parallel spins. Relaxing this order promised next to no gain, so its structure is the one to which the parallel start relaxed. The order that is lowest in the list ends 4.9 meV per Ce above this one. The list leaves out further states, from −72 up. In the list, the state at 0 is a metal.", "In our runs on such 4f spins, the parallel order and the best opposed one mostly lie within a few meV, so a difference this large probably comes from another filling of the 4f orbitals. So the order is in doubt.", "Beside the open 4f shell of trivalent Ce, the gap in r²SCAN+rVV10 usually opens at the 4f levels, and one of this size was typically a third of HSE06's in our tests."]}}